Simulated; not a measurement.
{"material": "amorphous Si₁₁Se₈₉", "family": "infrared chalcogenide glasses", "design": {"base": "Se", "second": "Si", "second_percent": 11, "third": null, "third_percent": 0, "fourth": null, "fourth_percent": 0}, "nominal_atomic_percent": {"Se": 89.0, "Si": 11.0}, "method": "One cell of this glass, which learned potentials quenched from the melt and DFT then relaxed. One cell's values scatter about the glass's. The melts were cooled under a load, which was chosen to bring six trial glasses near their measured densities. So fast a quench leaves more disorder than a real glass has, and the composition may really crystallise or unmix. VASP then calculated the cells in r²SCAN+rVV10 at one k-point, without spin. A cell counts as relaxed if no force is over 0.15 eV/Å. A learned potential proposes how the ions follow a strain or a field, and directions in which it slides are pinned. That can leave one cell's modulus a fifth too high. The moduli are Voigt's averages, an upper bound. Neighbours are counted within 0.4 Å of the sum of their covalent radii but not across four-membered rings, and their means are over the atoms. The mean bond length averages each kind of bond's median. The formation energy is from the elements' crystals and molecules, whose runs had their own cutoff and k-meshes, with no correction. The electrons' responses are plain r²SCAN's. The spectrum is of independent electrons on a finer mesh, with the empty bands raised by HSE06's shift. Tauc's line is fitted where α is 100,000 to 400,000 per cm. The index is at 1550 nm, from that spectrum alone. The index leaves out the defects' absorption, below the Tauc gap or under 0.25 eV in r²SCAN. A nearly gapless cell's index can be a fifth from the others'.", "check_against_measurements": {"summary": "Against measurements on chalcogenide films and glasses, this method's mean error, and its root-mean-square error in a change, were: density 3% low and 4% (32 cases, and 1 with no value); Young's modulus 14% low and 20% (32 cases); index 7% high and 11% (18 cases); dielectric constant κ 4% high and 24% (8 cases, and 2 with no value); Tauc gap 22% low and 29% (27 cases). Over amorphous materials of all sorts, they were 1% high and 2% for 50 bond lengths, and 1% high and 13% for 53 coordination numbers. Between like materials the Tauc gap did no better than predicting no change. There were too few cases to judge dielectric constant κ. No formation energy or thermal conductivity was compared.", "properties": {"density": {"bar": "met", "least_change_taken_as_resolved": "10%"}, "Young's modulus": {"bar": "missed, with an error in a change of 20%, against a bar of 13% and 44% for predicting no change", "least_change_taken_as_resolved": "22%"}, "refractive index": {"bar": "missed, with an error in a change of 11%, against a bar of 3.5% and 22% for predicting no change", "least_change_taken_as_resolved": "13%"}, "mean bond length": {"bar": "missed, with an error in a change of 2.7% among films, against a bar of 2% and 22% for predicting no change", "least_change_taken_as_resolved": "4%"}, "mean coordination number": {"bar": "missed, with an error in a change of 13% (15% among films), against a bar of 10% and 69% for predicting no change", "least_change_taken_as_resolved": "17%"}}, "failed": {"Tauc gap, between like materials": "an error in a change of 29%, against a bar of 9% and 24% for predicting no change"}}, "atoms_in_the_cell": {"Se": 89, "Si": 11}, "density_g_per_cm3": 3.912, "youngs_modulus_gpa": 11.127, "mean_coordination": 2.22, "mean_bond_length_angstrom": 2.332, "formation_energy_ev_per_atom": -0.077, "static_dielectric_constant": 6.846, "refractive_index": 2.408, "tauc_gap_ev": 1.723, "bulk_modulus_gpa": 8.906, "shear_modulus_gpa": 4.307, "electronic_dielectric_constant": 5.845, "hse06_gap_between_levels_at_gamma_ev": 2.119, "failures": [], "structure_from_the_learned_potential": {"cubic_cell_side_angstrom": 14.738, "positions_angstrom": {"Se": [[7.382, 6.128, 6.832], [8.335, 10.284, 11.687], [0.423, 11.465, 4.369], [13.556, 5.429, 13.28], [3.34, 1.3, 14.224], [3.354, 9.155, 4.182], [13.84, 1.663, 2.7], [8.038, 8.008, 11.899], [9.798, 7.305, 2.055], [12.718, 11.869, 1.577], [10.629, 5.624, 10.673], [0.02, 5.349, 2.281], [9.47, 12.628, 3.707], [7.229, 9.892, 5.023], [9.685, 7.201, 4.417], [7.231, 4.058, 10.829], [6.265, 6.982, 8.614], [2.7, 4.16, 12.689], [14.206, 13.173, 5.766], [12.627, 3.532, 14.367], [13.817, 8.746, 14.716], [0.268, 0.487, 12.397], [2.638, 0.956, 7.769], [6.386, 13.884, 12.572], [9.171, 9.56, 1.687], [7.197, 14.299, 10.402], [7.772, 10.984, 8.174], [10.127, 2.062, 9.917], [2.749, 11.681, 7.604], [0.94, 9.088, 10.783], [1.461, 7.751, 12.569], [4.618, 5.645, 12.519], [5.667, 12.923, 3.762], [10.323, 2.46, 12.251], [11.335, 10.506, 5.44], [4.413, 5.51, 8.94], [7.729, 13.007, 6.94], [11.83, 4.135, 5.002], [3.34, 5.478, 6.889], [4.445, 3.734, 5.714], [5.227, 11.855, 12.795], [5.777, 10.844, 9.35], [12.771, 1.196, 6.932], [8.734, 13.973, 1.948], [8.854, 4.251, 7.43], [11.218, 4.279, 2.717], [13.453, 3.39, 9.972], [9.821, 12.072, 14.361], [13.931, 9.972, 7.724], [6.055, 7.835, 2.091], [3.262, 8.644, 13.86], [12.735, 9.571, 1.896], [1.941, 3.976, 2.114], [10.8, 14.611, 7.218], [1.673, 8.801, 2.573], [2.366, 3.246, 10.585], [1.054, 1.908, 14.077], [11.631, 12.793, 8.443], [4.059, 9.806, 8.107], [2.379, 12.663, 9.722], [12.294, 7.385, 13.475], [3.031, 12.579, 13.174], [9.465, 7.543, 10.038], [8.515, 1.779, 4.358], [13.916, 13.643, 13.775], [6.076, 1.2, 9.136], [12.069, 0.098, 14.617], [2.254, 10.09, 0.667], [4.893, 5.432, 0.095], [13.778, 1.26, 9.029], [6.203, 11.639, 1.836], [6.893, 2.221, 14.106], [4.811, 0.041, 7.516], [10.186, 14.191, 13.387], [0.707, 3.292, 5.672], [9.828, 1.234, 2.488], [10.475, 10.675, 12.602], [6.78, 4.434, 2.673], [0.079, 12.447, 10.108], [8.692, 5.198, 14.17], [3.256, 13.883, 0.384], [0.708, 4.469, 9.419], [0.193, 12.467, 2.311], [14.495, 10.897, 11.833], [11.461, 7.103, 7.373], [6.465, 2.177, 3.344], [13.565, 7.554, 4.66], [4.72, 7.297, 3.977], [2.689, 0.923, 3.961]], "Si": [[6.834, 4.268, 0.386], [7.523, 12.148, 4.827], [1.057, 2.461, 3.575], [13.246, 3.702, 1.836], [2.724, 2.23, 5.882], [11.675, 6.395, 5.209], [8.289, 3.443, 12.76], [9.183, 4.131, 9.662], [12.59, 8.809, 6.321], [12.765, 11.71, 6.764], [7.139, 9.715, 2.76]]}}, "structure_relaxed_by_dft": {"cubic_cell_side_angstrom": 14.604, "positions_angstrom": {"Se": [[7.321, 6.192, 6.91], [8.255, 9.943, 11.452], [0.238, 11.316, 4.341], [13.74, 5.31, 13.045], [3.448, 1.221, 14.148], [2.817, 9.256, 4.52], [13.81, 1.732, 2.702], [8.174, 7.741, 12.177], [9.198, 7.054, 1.913], [12.395, 11.679, 1.434], [10.742, 5.37, 10.405], [14.579, 5.414, 2.171], [9.225, 12.236, 3.408], [6.987, 9.802, 5.003], [9.482, 7.287, 4.271], [7.324, 3.883, 10.731], [6.28, 6.964, 8.776], [2.95, 4.215, 12.698], [14.056, 13.055, 5.783], [12.73, 3.408, 14.065], [13.702, 8.591, 14.483], [0.328, 0.492, 12.337], [2.567, 1.041, 7.679], [6.426, 13.675, 12.441], [8.414, 9.217, 1.375], [7.14, 14.221, 10.254], [7.628, 11.056, 8.075], [10.121, 1.808, 9.6], [2.527, 11.614, 7.474], [1.519, 9.381, 10.851], [1.661, 7.756, 12.472], [4.821, 5.74, 12.378], [5.441, 12.827, 3.676], [10.443, 2.205, 11.925], [11.109, 10.535, 5.399], [4.461, 5.453, 9.151], [7.585, 13.029, 6.749], [11.589, 4.122, 4.803], [3.36, 5.437, 7.114], [4.585, 3.825, 5.854], [5.244, 11.659, 12.664], [5.621, 10.921, 9.246], [12.866, 1.403, 6.723], [8.518, 13.731, 1.767], [8.607, 4.135, 7.273], [11.079, 4.237, 2.488], [13.545, 3.214, 10.064], [9.757, 11.826, 14.085], [13.519, 9.899, 7.843], [5.329, 7.65, 2.53], [3.286, 8.458, 14.051], [12.356, 9.369, 1.67], [1.972, 4.155, 1.997], [10.792, 0.123, 6.851], [1.414, 8.692, 2.726], [2.621, 3.129, 10.657], [1.187, 1.922, 13.996], [11.371, 12.995, 8.309], [3.933, 9.804, 8.035], [2.221, 12.755, 9.499], [12.38, 7.209, 13.061], [3.035, 12.378, 13.079], [9.505, 7.326, 10.189], [8.396, 1.537, 4.352], [13.832, 13.542, 13.725], [5.935, 1.244, 9.075], [11.91, 0.071, 14.511], [2.123, 9.962, 0.86], [5.386, 5.588, 0.047], [13.831, 1.222, 8.804], [5.81, 11.458, 1.767], [7.017, 2.128, 14.019], [4.701, 0.025, 7.441], [10.112, 13.99, 13.168], [0.836, 3.542, 5.573], [9.7, 1.021, 2.476], [10.407, 10.553, 12.225], [7.222, 4.425, 2.662], [14.558, 12.386, 10.051], [9.114, 4.913, 13.944], [3.224, 13.667, 0.431], [0.918, 4.323, 9.526], [14.577, 12.292, 2.256], [14.527, 10.898, 11.865], [11.012, 7.089, 7.187], [6.428, 2.297, 3.35], [13.366, 7.54, 4.698], [4.288, 7.417, 4.625], [2.793, 1.108, 3.905]], "Si": [[7.186, 4.202, 0.367], [7.324, 12.038, 4.687], [1.153, 2.635, 3.497], [13.162, 3.697, 1.703], [2.799, 2.379, 5.846], [11.432, 6.379, 5.051], [8.465, 3.197, 12.575], [9.218, 3.927, 9.449], [12.275, 8.786, 6.303], [12.518, 11.693, 6.784], [6.605, 9.517, 2.772]]}}, "run_times": ["melt and quench on a learned NEP in LAMMPS, and an anneal on PET-MAD-S 1.6, 6 runs (100 atoms): 1,051 to 1,224 s each on 4 vCPUs (AMD EPYC).", "r²SCAN+rVV10 relaxation in VASP, 6 runs (100 atoms): 1,318 to 1,938 s each on 16 vCPUs (AMD EPYC).", "r²SCAN response to a field in VASP, 4 runs (100 atoms): 1,537 to 2,838 s each on 16 vCPUs (AMD EPYC).", "r²SCAN+rVV10 force constants in VASP, 4 runs (100 atoms): 404 to 847 s each on 16 vCPUs (AMD EPYC, Intel Xeon).", "r²SCAN+rVV10 elastic constants in VASP, 6 runs (100 atoms): 848 to 1,356 s each on 16 vCPUs (AMD EPYC, Intel Xeon).", "HSE06 levels in VASP, 4 runs (100 atoms): 176 to 279 s each on 16 vCPUs (AMD EPYC).", "r²SCAN optical spectrum in VASP, 4 runs (100 atoms): 420 to 645 s each on 16 vCPUs (AMD EPYC, Intel Xeon)."]}